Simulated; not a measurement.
{"material": "amorphous SiO₂/largely crystalline HfO₂ with an oxide layer of 75% Pb and 25% Sm", "family": "dipole layers between amorphous silica and largely crystalline hafnia", "design": {"dopant": "Pb", "codopant": "Sm", "share": 25}, "added_cations_1e14_per_cm2": {"Pb": 5.44, "Sm": 1.81}, "method": "Learned potentials made this structure. NEP89 quenched the two films, and PET-MAD relaxed them, and then, with every mass set to 25 u, melted the middle of the stack at 5000 K, held it at 3200 K for 4.5 ps, cooled it to 1400 K in 9 ps and then to 100 K, and relaxed it. r²SCAN in our DFT code at 500 eV (PAW, Γ point, dipole correction) then relaxed it for up to 12 steps, towards 0.12 eV/Å. Atoms tagged 0 stayed where the potentials put them, and those tagged 2 moved as one body. The undoped stacks' and crystalline oxides' values were calculated beforehand in our DFT code, with the same PAW files. A threshold shift is the vacuum step of a blank, which is the same stack with a layer of HfO₂, less this stack's. The learned potential is poor for open 4f shells, so it melted Y in place of Sm, and only the DFT relaxation tells the two apart. There Sm is trivalent, with its 4f electrons held in the core, so their levels are left out of the gap.", "check_against_measurements": "This method missed its check: for six elements, differences between mean shifts were 0.32 V off, where 0.25 was allowed and predicting no change gives 0.44. That supports a large change's direction, and not its size. The other quantities are unchecked. No measured shift was compared for Pb. No measured shift was compared for Sm.", "limits": "There is no silicon channel, gate metal or fixed charge, and the layer was put at the interface by hand. The potentials have no explicit long-range electrostatics. PET-MAD's energies favour large dipoles more than r²SCAN's do, so it probably exaggerates differences between layers. The slab's free faces can set its gap. The melt's height is fixed by an assumed volume for each oxide, which the added thickness mostly repeats.", "note": "This is one small glass. Its step scatters from glass to glass by 0.6 to 1.2 V, depending on the layer, so only the mean of many is a prediction. A state's shares are as our DFT code divides it among the atoms, and another division would give other shares.", "caution": "Some of these results are doubtful; see the notes after them.", "zero_of_the_shifts": "The blank only adds HfO₂ to HfO₂, which should shift nothing, yet its vacuum step lies 0.26 ± 0.05 V from that of the stack with no layer, for an unknown cause. So the zero of these shifts is unsure by about that much, and those from the blank were mostly more negative than the measured ones.", "threshold_shift_of_all_cells_V": {"mean": -0.701, "standard_error": 0.072, "cells": 126, "mean_from_the_stack_with_no_layer": -0.436}, "r2SCAN": {"vacuum_step_hafnia_less_silica_eV": -0.472, "slab_gap_eV": 2.842, "highest_filled_state_shares": {"O": 0.74, "Si": 0.0, "Hf": 0.04, "Sm": 0.0, "Pb": 0.21}, "lowest_empty_state_shares": {"O": 0.39, "Si": 0.01, "Hf": 0.03, "Sm": 0.01, "Pb": 0.57}, "threshold_shift_V": -1.087, "largest_force_left_eV_per_angstrom": 0.435, "dopants": {"Pb": {"effective_coordination_number": 3.2, "oxygen_bond_angstrom": 2.299, "share_of_its_oxygens_on_Si": 0.39, "share_of_its_oxygens_on_Hf": 0.56}, "Sm": {"effective_coordination_number": 5.61, "oxygen_bond_angstrom": 2.335, "share_of_its_oxygens_on_Si": 0.09, "share_of_its_oxygens_on_Hf": 0.82}}, "Si_O_Si_bridges": 45, "oxygens_on_one_Si": 6, "O_O_bonds": 0}, "structure_from_the_learned_potentials": {"cell_angstrom": [10.5, 10.5, 30.0], "elements": "O O Si O O O O Si Si O O Si O O O Si O O Si Si Si O O Si O O O Si O O Si Si O O O O O Si Si O O O Si Si O O Si O O Si O O O O O O O O O Si O Si Si O O O O Si Si O O Si O Hf O Hf O Hf Hf O O Hf Hf O O O O Hf O O O O O O O Hf O Hf O Hf O Hf O O Hf O O Hf O O O Hf O Hf O O O O O Hf O O O Hf O O O O Hf Hf O Hf Hf Hf O O O Hf O O O O O Hf O O O O O Sm O Pb Pb Pb O O Pb Pb Sm Pb O", "tags": "01110100010100111001001000001100110001001010111011101010000110101111011111221112112122221122211211111212211122222222111112111212122112122221122211111111111111111", "positions_angstrom": [[2.293, 9.936, 7.39], [7.672, 0.561, 10.399], [4.689, 7.606, 13.374], [2.692, 5.589, 11.048], [10.026, 10.475, 7.596], [8.855, 6.989, 12.15], [7.614, 9.796, 6.287], [3.198, 8.731, 6.796], [0.568, 2.601, 8.863], [4.223, 1.234, 12.754], [9.346, 1.275, 5.499], [4.005, 10.387, 11.853], [1.461, 1.271, 8.871], [9.196, 4.045, 5.63], [6.3, 2.784, 11.832], [6.584, 5.948, 9.993], [7.403, 9.095, 12.867], [6.15, 9.936, 8.442], [1.002, 10.329, 8.29], [7.624, 3.72, 11.957], [3.392, 6.002, 7.672], [3.493, 7.612, 7.949], [6.09, 6.901, 12.861], [0.441, 7.893, 5.996], [5.853, 1.203, 6.481], [0.282, 7.858, 7.637], [1.754, 5.787, 7.739], [6.083, 5.442, 6.938], [6.99, 7.439, 10.512], [4.973, 0.136, 10.586], [0.398, 6.431, 8.448], [9.341, 2.633, 6.419], [7.61, 4.814, 10.703], [3.87, 3.296, 11.174], [2.081, 8.043, 5.724], [0.166, 2.857, 7.321], [4.703, 9.292, 6.314], [3.841, 4.733, 10.293], [6.062, 10.117, 6.826], [10.09, 9.16, 5.414], [4.814, 3.517, 13.87], [6.029, 2.026, 8.941], [2.272, 5.643, 12.634], [9.2, 10.286, 6.19], [0.922, 9.394, 9.599], [1.283, 3.686, 9.784], [0.896, 9.846, 11.131], [9.614, 5.577, 7.852], [10.225, 0.455, 11.396], [4.826, 2.744, 12.492], [9.632, 2.153, 9.512], [6.267, 6.156, 8.381], [3.389, 6.61, 13.357], [4.55, 5.86, 6.471], [2.384, 10.395, 11.545], [10.116, 6.56, 5.484], [7.469, 5.895, 6.164], [5.995, 3.833, 6.942], [8.076, 2.392, 7.399], [6.22, 0.543, 9.633], [4.331, 8.966, 12.546], [9.087, 5.544, 6.275], [9.028, 1.375, 10.757], [3.85, 4.76, 8.642], [0.471, 8.556, 11.955], [0.738, 6.185, 12.636], [5.201, 5.484, 10.682], [10.379, 7.087, 11.608], [6.465, 2.39, 7.424], [7.875, 4.243, 13.489], [0.15, 6.659, 10.044], [7.364, 7.699, 12.092], [6.35, 7.26, 20.757], [8.1, 0.927, 20.49], [4.629, 0.615, 22.576], [8.121, 1.877, 24.155], [1.365, 10.273, 18.856], [1.119, 6.192, 20.402], [0.774, 0.852, 17.117], [6.367, 3.028, 24.584], [0.651, 2.176, 18.604], [6.351, 8.714, 19.389], [9.867, 4.462, 23.053], [2.849, 2.025, 20.398], [4.628, 5.864, 22.57], [9.874, 0.586, 24.529], [1.117, 0.62, 22.572], [4.623, 7.124, 24.152], [2.487, 1.246, 16.335], [8.151, 4.775, 18.939], [9.876, 8.277, 24.582], [8.124, 8.593, 22.769], [4.625, 8.591, 22.764], [6.374, 10.0, 20.974], [7.766, 10.214, 18.875], [4.621, 1.877, 24.155], [6.379, 2.065, 20.595], [4.641, 6.0, 20.397], [1.089, 7.725, 18.861], [6.412, 3.453, 18.968], [4.718, 7.514, 18.751], [1.118, 1.877, 24.154], [9.844, 7.254, 20.597], [1.118, 3.344, 22.762], [1.12, 7.128, 24.149], [2.865, 10.016, 20.92], [0.783, 4.91, 18.882], [9.808, 3.591, 19.38], [6.377, 0.586, 24.527], [4.62, 3.338, 22.76], [2.87, 5.835, 24.514], [9.873, 9.714, 23.056], [8.116, 5.87, 22.572], [2.869, 4.458, 23.05], [8.118, 3.343, 22.764], [1.112, 5.868, 22.569], [6.377, 4.714, 20.877], [2.906, 4.787, 20.821], [4.943, 4.838, 18.743], [9.827, 8.78, 19.051], [2.922, 7.258, 20.552], [2.871, 8.275, 24.58], [4.87, 2.024, 18.571], [4.62, 0.988, 20.435], [9.817, 4.767, 20.992], [6.371, 5.835, 24.528], [8.068, 7.673, 18.857], [6.371, 8.276, 24.586], [2.874, 8.791, 19.216], [6.376, 9.71, 23.058], [8.129, 0.619, 22.573], [1.138, 0.981, 20.476], [8.103, 6.155, 20.446], [6.369, 4.462, 23.054], [9.811, 9.907, 17.245], [9.868, 3.028, 24.582], [2.871, 0.585, 24.522], [8.122, 7.124, 24.156], [2.87, 3.026, 24.58], [6.377, 10.439, 16.077], [9.842, 9.997, 20.709], [1.123, 8.594, 22.758], [9.867, 5.836, 24.524], [2.874, 9.71, 23.055], [6.757, 3.014, 16.834], [4.99, 7.974, 14.934], [9.861, 1.909, 15.943], [8.265, 2.239, 18.858], [9.891, 2.071, 20.811], [4.384, 0.444, 16.928], [2.074, 4.208, 13.32], [1.62, 2.644, 11.752], [10.0, 3.63, 14.547], [6.21, 4.501, 15.234], [8.832, 2.59, 11.852], [4.678, 10.036, 19.002], [7.241, 8.64, 15.106], [3.711, 7.033, 16.612], [7.994, 1.071, 17.004], [2.869, 3.592, 18.637], [3.154, 9.036, 17.121]]}, "structure_after_r2SCAN": {"cell_angstrom": [10.5, 10.5, 30.0], "elements": "O O Si O O O O Si Si O O Si O O O Si O O Si Si Si O O Si O O O Si O O Si Si O O O O O Si Si O O O Si Si O O Si O O Si O O O O O O O O O Si O Si Si O O O O Si Si O O Si O Hf O Hf O Hf Hf O O Hf Hf O O O O Hf O O O O O O O Hf O Hf O Hf O Hf O O Hf O O Hf O O O Hf O Hf O O O O O Hf O O O Hf O O O O Hf Hf O Hf Hf Hf O O O Hf O O O O O Hf O O O O O Sm O Pb Pb Pb O O Pb Pb Sm Pb O", "tags": "01110100010100111001001000001100110001001010111011101010000110101111011111221112112122221122211211111212211122222222111112111212122112122221122211111111111111111", "positions_angstrom": [[2.293, 9.936, 7.39], [7.608, 0.588, 10.401], [4.716, 7.833, 13.136], [2.716, 5.686, 10.972], [10.026, 10.475, 7.596], [8.879, 7.089, 12.116], [7.614, 9.796, 6.287], [3.198, 8.731, 6.796], [0.568, 2.601, 8.863], [4.266, 1.194, 12.736], [9.346, 1.275, 5.499], [3.901, 10.498, 11.689], [1.461, 1.271, 8.871], [9.196, 4.045, 5.63], [6.244, 2.884, 11.761], [6.595, 5.97, 9.957], [7.44, 9.282, 12.581], [6.15, 9.936, 8.442], [1.002, 10.329, 8.29], [7.589, 3.796, 11.817], [3.392, 6.002, 7.672], [3.493, 7.612, 7.949], [6.115, 7.082, 12.703], [0.441, 7.893, 5.996], [5.853, 1.203, 6.481], [0.282, 7.858, 7.637], [1.754, 5.787, 7.739], [6.083, 5.442, 6.938], [7.053, 7.464, 10.398], [4.801, 0.311, 10.404], [0.398, 6.431, 8.448], [9.341, 2.633, 6.419], [7.643, 4.815, 10.518], [3.81, 3.338, 11.231], [2.081, 8.043, 5.724], [0.166, 2.857, 7.321], [4.703, 9.292, 6.314], [3.846, 4.738, 10.296], [6.062, 10.117, 6.826], [10.09, 9.16, 5.414], [4.868, 3.279, 13.954], [6.029, 2.026, 8.941], [2.337, 5.778, 12.564], [9.2, 10.286, 6.19], [0.887, 9.425, 9.615], [1.221, 3.676, 9.842], [0.837, 9.937, 11.129], [9.614, 5.577, 7.852], [10.122, 0.471, 11.426], [4.802, 2.724, 12.459], [9.621, 2.107, 9.475], [6.267, 6.156, 8.381], [3.428, 6.818, 13.222], [4.55, 5.86, 6.471], [2.271, 10.612, 11.532], [10.116, 6.56, 5.484], [7.469, 5.895, 6.164], [5.995, 3.833, 6.942], [8.076, 2.392, 7.399], [6.187, 0.561, 9.609], [4.248, 8.998, 12.128], [9.087, 5.544, 6.275], [8.967, 1.408, 10.737], [3.85, 4.76, 8.642], [0.532, 8.605, 11.956], [0.746, 6.216, 12.575], [5.23, 5.474, 10.684], [10.402, 7.165, 11.571], [6.465, 2.39, 7.424], [7.722, 4.554, 13.24], [0.151, 6.701, 10.028], [7.409, 7.833, 11.947], [6.353, 8.394, 19.875], [8.14, 2.032, 19.649], [4.642, 1.783, 21.698], [8.134, 3.044, 23.277], [1.276, 11.319, 18.041], [1.125, 7.298, 19.524], [0.738, 1.84, 16.265], [6.38, 4.196, 23.706], [0.681, 3.25, 17.731], [6.337, 9.822, 18.504], [9.88, 5.63, 22.174], [2.883, 3.149, 19.465], [4.642, 7.032, 21.692], [9.887, 1.754, 23.651], [1.131, 1.788, 21.693], [4.636, 8.292, 23.274], [2.313, 2.061, 15.226], [8.2, 5.864, 18.066], [9.89, 9.445, 23.704], [8.137, 9.76, 21.891], [4.639, 9.759, 21.885], [6.369, 11.133, 20.078], [7.87, 11.241, 18.08], [4.635, 3.044, 23.277], [6.395, 3.189, 19.754], [4.638, 7.121, 19.524], [1.096, 8.789, 18.0], [6.467, 4.555, 18.173], [4.678, 8.588, 17.925], [1.132, 3.045, 23.276], [9.837, 8.394, 19.723], [1.131, 4.512, 21.884], [1.133, 8.295, 23.271], [2.879, 11.179, 20.045], [0.815, 5.988, 18.01], [9.844, 4.673, 18.539], [6.391, 1.754, 23.648], [4.634, 4.506, 21.882], [2.884, 7.003, 23.636], [9.887, 10.882, 22.177], [8.13, 7.038, 21.694], [2.883, 5.625, 22.172], [8.132, 4.511, 21.886], [1.126, 7.036, 21.691], [6.41, 5.856, 19.996], [2.914, 5.918, 19.912], [4.972, 5.916, 17.871], [9.828, 9.876, 18.227], [2.915, 8.395, 19.72], [2.884, 9.442, 23.702], [4.957, 3.112, 17.631], [4.65, 2.1, 19.526], [9.842, 5.918, 20.11], [6.385, 7.003, 23.65], [8.054, 8.738, 17.958], [6.384, 9.444, 23.707], [2.863, 9.922, 18.388], [6.39, 10.878, 22.18], [8.142, 1.787, 21.695], [1.156, 2.113, 19.614], [8.108, 7.274, 19.556], [6.383, 5.629, 22.176], [9.801, 10.875, 16.327], [9.882, 4.196, 23.704], [2.884, 1.753, 23.644], [8.136, 8.292, 23.278], [2.883, 4.194, 23.702], [6.403, 11.102, 15.389], [9.862, 11.137, 19.882], [1.136, 9.762, 21.88], [9.881, 7.004, 23.646], [2.887, 10.878, 22.177], [7.026, 4.135, 16.111], [5.008, 8.437, 14.604], [9.862, 2.934, 15.169], [8.323, 3.296, 18.05], [9.937, 3.215, 19.997], [4.34, 1.505, 15.868], [2.254, 4.407, 13.347], [1.393, 2.819, 12.016], [9.529, 4.964, 14.565], [5.79, 5.154, 14.686], [8.76, 2.654, 11.782], [4.664, 11.128, 18.116], [7.279, 9.169, 14.877], [3.349, 7.953, 16.053], [7.985, 2.001, 16.149], [2.887, 4.669, 17.725], [3.07, 10.074, 16.301]]}, "notes_on_the_results": {"known_limit": "Where our DFT code holds a lanthanide's 4f shell in the core, it uses pslibrary's PAW files with an added f projector. That projector was set by agreement with VASP, so a repeat in VASP isn't wholly independent. "}, "run_times": ["melt and quench of 2 cells with the learned potential PET-MAD, 64 runs (161 atoms): 2,015 to 6,331 s each on 4 vCPUs (AMD EPYC, Intel Xeon).", "r²SCAN relaxation in our DFT code, 127 runs (161 atoms): 126 to 974 s each on 16 vCPUs (AMD EPYC, Intel Xeon).", "HSE06 single point in our DFT code, 4 runs (161 atoms): 677 to 1,255 s each on 16 vCPUs (AMD EPYC, Intel Xeon)."]}